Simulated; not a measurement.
{"formula": "VCoSi", "space_group": "Pnma", "property": "Bader charges", "method": {"name": "r²SCAN, with Bader's analysis of the density", "program": "our DFT code", "known_error": "In our tests on over 100 crystals, our DFT code's and VASP's mean charges of an element differed by 0.01 e in the median, and by about 0.3 e at most, in perchlorates, where our DFT code's match a calculation with all the electrons."}, "notes": ["A Bader charge is not an oxidation state: in a salt it's usually smaller, and in an alloy it also counts how the atoms share the space.", "Our own script averages the atoms' charges, and gives any maximum of the density on a bond between two like atoms of a non-metal or metalloid to those atoms.", "The remaining notes are on the crystal's structure and ground state.", "r²SCAN can choose the wrong magnetic order, or give one to a crystal that really has none."], "caution": "The crystal's structure or ground state is in some doubt; see the notes after the results.", "structure": {"cell": {"a": 5.911, "b": 3.584, "c": 6.75}, "sites": [["V", "4c", 0.022, 0.25, 0.184], ["Co", "4c", 0.143, 0.25, 0.5623], ["Si", "4c", 0.2673, 0.25, 0.8811]], "relaxed_in": "r²SCAN", "starting_structure": "a measured one from the Crystallography Open Database"}, "values": {"mean_charges_e": {"V": 1.11, "Co": -0.8, "Si": -0.31}, "mean_basin_volumes_Å3": {"V": 9.9, "Co": 12.7, "Si": 13.2}}, "ground_state": {"method": "r²SCAN", "program": "our DFT code", "energy_above_hull_meV_per_atom": 0, "magnetic_order": "antiferromagnetic"}, "notes_on_the_results": {"notes": ["The remaining notes are on the crystal's structure and ground state.", "Calculated moments can open a gap as narrow as this crystal's in one that is really a metal, as r²SCAN's do in TaSe₂, though a real gap may also be wider."]}, "run_times": {"this_property": ["Our DFT code, r²SCAN single point with Bader charges (12 atoms, 280 k-points, spin-polarised): 6.5 min on 4 vCPUs (Intel Xeon)."]}}